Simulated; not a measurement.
{"formula": "Nb2Rh3Ir3", "space_group": "Pmmm", "property": "Bader charges", "method": {"name": "r²SCAN, with Bader's analysis of the density", "program": "our DFT code", "known_error": "In our tests on over 100 crystals, our DFT code's and VASP's mean charges of an element differed by 0.01 e in the median, and by about 0.3 e at most, in perchlorates, where our DFT code's match a calculation with all the electrons."}, "notes": ["Sites are numbered by element in the order of the structure's list, and are given only where an element's atoms differ by 0.05 e or more.", "A Bader charge is not an oxidation state: in a salt it's usually smaller, and in an alloy it also counts how the atoms share the space.", "Our own script averages the atoms' charges, and gives any maximum of the density on a bond between two like atoms of a non-metal or metalloid to those atoms.", "Electrons between the atoms, as in an electride, count as an atom's unless the density has a maximum there.", "The values leave out spin–orbit coupling."], "values": {"mean_charges_e": {"Nb": 1.6, "Rh": -0.37, "Ir": -0.69}, "charges_of_unlike_sites_e": {"Rh1": -0.41, "Rh2": -0.36, "Ir1": -0.77, "Ir2": -0.66, "Ir3": -0.65}, "mean_basin_volumes_Å3": {"Nb": 11.4, "Rh": 14.7, "Ir": 16.8}}, "structure": {"cell": {"a": 3.882, "b": 3.898, "c": 7.739}, "sites": [["Nb", "2q", 0, 0, 0.2493], ["Rh", "1e", 0, 0.5, 0], ["Rh", "2t", 0.5, 0.5, 0.2499], ["Ir", "1b", 0.5, 0, 0], ["Ir", "1d", 0.5, 0, 0.5], ["Ir", "1g", 0, 0.5, 0.5]], "relaxed_in": "r²SCAN", "starting_structure": "a calculated one from the Open Quantum Materials Database"}, "ground_state": {"method": "r²SCAN", "program": "our DFT code", "energy_above_hull_meV_per_atom": 3, "magnetic_order": "none"}, "run_times": {"this_property": ["Our DFT code, r²SCAN single point with Bader charges (8 atoms, 800 k-points): 21 s on 4 vCPUs (AMD EPYC)."]}}